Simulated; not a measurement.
{"reaction": "Ti(NHEt)(NMe2)3 → TiH(NMe2)3 + HN=CHMe", "what": "β-Hydride elimination from NHEt in tris(dimethylamido)(ethylamido)titanium, in the gas", "ligands": {"NHEt": "ethylamido", "NMe2": "dimethylamido"}, "about": "Each species is calculated as one uncharged molecule in vacuum, in its lowest form found, whatever its form in a real solid, liquid or vapour. Molecules are chosen to fill series, and some have never been made.", "series": ["β-Hydride elimination from NHEt in M(NHEt)(NMe2)3, in the gas", "β-Hydride elimination from X in Ti(NMe2)3X, in the gas"], "method": {"program": "The DFT code, in Gaussian basis sets, with all electrons and scalar relativity (X2C).", "structures": "Shapes, conformers and spins were searched with the learned potential OrbMol-v2. The lowest few of each spin were then relaxed in PBE0-D3(BJ), which also gave the harmonic vibrations. That used x2c-TZVPPall on C and H, and the energies' basis on other atoms.", "energies": "Single points on those structures, each with a search for lower electronic states, in x2c-TZVPPall (quadruple zeta from K on) with added diffuse functions, and with no counterpoise correction. Open shells are unrestricted, and so is a singlet where that lowers it. Each species has the spin that is lowest in ωB97M-V, which is the main method. ωB97M(2) is a double hybrid.", "CCSD(T)": "On restricted Hartree–Fock orbitals, in x2c-TZVPPall, plus MP2's change on going to x2c-QZVPPall with added diffuse functions. Hf to Hg instead have cc-pwCVTZ-PP and cc-pwCVQZ-PP, with core potentials. The valence is correlated, with any shells just under it, and the rest is frozen. It isn't extrapolated to a complete basis.", "thermal_terms": "An ideal gas at 1 bar, of rigid rotors with PBE0-D3(BJ)'s unscaled harmonic vibrations. The entropy of modes under about 100 cm⁻¹ is damped by Grimme's formula. Only one conformer counts, so entropies and free energies of floppy molecules are rough. All the methods share these terms, and the spin–orbit shift.", "charges_and_bond_orders": "Intrinsic charges and spin populations come from the DFT code's own form of intrinsic atomic orbitals, and bond orders are Wiberg–Mayer indices in similar orbitals.", "spin_orbit_coupling": "Only degenerate radicals' first-order lowering is counted, from their PBE0 orbitals, or for a free atom from the DFT code's built-in PBE atom."}, "check_against_measurements": "This kind of step is unchecked, as the check had no such case. On 16 measured enthalpies of reductive elimination (of H2, CH4, SiH4 or a halogen, mostly from groups 13 and 14), ωB97M-V is off by a mean of 11 kJ/mol (3.7%), and passes the marks that were set beforehand.", "check_of_the_search": "Of 139 random reactions that were searched again, with 2.5 times the effort and other random starts, 0 of 263 species and 2 of 32 saddles came out over 4 kJ/mol lower. The largest fall in a barrier was 41 kJ/mol (13%). The reaction enthalpies moved by a mean of 0.1 kJ/mol (0.04%). That leaves out 1 whose repeat hadn't ended.", "products_less_reactants": {"enthalpy_at_298_K_kJ_per_mol": {"ωB97M-V": 173.7, "PBE0-D3(BJ)": 189.2, "r²SCAN-D4": 185.6, "ωB97M(2)": 179.8, "CCSD(T)": 181.5}, "agreement": "The 5 values agree on its sign. They span 16 kJ/mol, or 9% of ωB97M-V's.", "its_parts_kJ_per_mol": {"ωB97M-V electronic energy": 191.0, "spin–orbit shift": 0.0, "PBE0-D3(BJ) zero-point energy": -17.0, "heating to 298 K": -0.3}, "PBE0-D3(BJ)_entropy_at_298_K_J_per_mol_K": 159, "ωB97M-V_Gibbs_energy_at_1_bar_kJ_per_mol": {"298 K": 126, "500 K": 91, "700 K": 55}, "D3(BJ)_dispersion's_part_of_PBE0's_value_kJ_per_mol": 17.2}, "barrier": {"path": "One step, in the reactant's spin, in which a hydrogen moves from the ligand's β carbon to the centre, through a four-membered ring. No other mechanism was searched, and one may be faster.", "search": "It's the lowest found in 40 tries with the learned potential OrbMol-v2, refined in PBE0-D3(BJ). It was followed downhill to both sides in PBE0-D3(BJ) too. ", "check_against_measurements": "This reaction counts as unchecked, as the check had too few cases like it. A check on 9 measured activation energies (of β-hydride elimination from alkyls of B, Al and Ga, and of the decay of SiH4, Si2H6 and GeH4) missed its marks, as only 5 gave a saddle in PBE0. With ωB97M-V added for such saddles, 9 of the same cases give one, and ωB97M-V is off by a mean of 10 kJ/mol (6.3%), and most on Si2H6, whose saddle lies under its products. Its changes between like molecules are 83% off, and too few are clear for a verdict.", "notes": ["In enthalpy the saddle lies below the separate products, so parting those takes more than this barrier."], "from_the_separate_reactants_to_the_saddle_without_tunnelling": {"enthalpy_at_298_K_kJ_per_mol": {"ωB97M-V": 171.9, "PBE0-D3(BJ)": 184.0, "r²SCAN-D4": 179.0, "ωB97M(2)": 175.3, "CCSD(T)": 173.6}, "agreement": "The 5 values agree on its sign. They span 12 kJ/mol, or 7% of ωB97M-V's.", "its_parts_kJ_per_mol": {"ωB97M-V electronic energy": 185.8, "spin–orbit shift": 0.0, "PBE0-D3(BJ) zero-point energy": -10.9, "heating to 298 K": -3.0}, "PBE0-D3(BJ)_entropy_at_298_K_J_per_mol_K": -24, "ωB97M-V_Gibbs_energy_at_1_bar_kJ_per_mol": {"298 K": 179, "500 K": 182, "700 K": 183}, "D3(BJ)_dispersion's_part_of_PBE0's_value_kJ_per_mol": -3.0}, "saddle_in_PBE0-D3(BJ)": {"imaginary_wavenumber_cm⁻¹": 84, "breaking": [{"bond": "C–H", "length_Å": 2.236, "order": 0.08}, {"bond": "Ti–N", "length_Å": 2.265, "order": 0.3}], "forming": [{"bond": "Ti–H", "length_Å": 1.768, "order": 0.65}], "moving_hydrogen's_intrinsic_charge_e": -0.36, "centre's_intrinsic_charge_e": 1.27, "atoms_Å": "Ti 0.000 0.000 0.000; C 0.633 3.786 -0.928; C 1.128 2.447 -0.524; N 1.036 1.912 0.636; H 1.484 4.439 -1.139; H 0.014 4.240 -0.154; H 0.054 3.697 -1.848; H -0.476 1.098 -1.301; H 1.709 1.900 -1.266; H 0.484 2.479 1.275; C -2.035 -1.020 -2.120; N -1.194 -1.121 -0.964; C -1.266 -2.434 -0.364; H -1.965 -0.022 -2.548; H -1.749 -1.751 -2.893; H -3.088 -1.222 -1.872; H -0.618 -2.504 0.515; H -0.951 -3.219 -1.067; H -2.288 -2.674 -0.036; C 1.964 -1.814 -1.312; N 1.696 -0.856 -0.268; C 2.842 -0.707 0.594; H 1.099 -1.924 -1.965; H 2.217 -2.802 -0.899; H 2.818 -1.500 -1.929; H 3.124 -1.664 1.057; H 2.648 0.015 1.386; H 3.721 -0.352 0.034; C -2.274 -0.083 1.939; N -0.859 0.087 1.727; C -0.160 0.247 2.974; H -2.789 -0.226 0.989; H -2.717 0.793 2.435; H -2.485 -0.952 2.581; H -0.318 -0.615 3.640; H -0.502 1.138 3.526; H 0.915 0.348 2.816"}}, "rates": {"method": "Transition-state theory for this one path, with no tunnelling or recrossing. It's capped where the step or its reverse would outrun the collisions of hard spheres 5 Å across. It's the forward rate alone, in the high-pressure limit, so a small molecule at a reactor's pressure can be far slower, and a surface far faster. The rates aren't checked against measurements, and an error of 10 kJ/mol changes one 8-fold at 300 °C. The methods share their entropies, whose error can be tenfold too, and isn't in the spread.", "200 °C": {"log10_of_the_rate_per_s": {"ωB97M-V": -7.0, "PBE0-D3(BJ)": -8.4, "r²SCAN-D4": -7.8, "ωB97M(2)": -7.4, "CCSD(T)": -7.2}, "spread_across_methods_in_powers_of_ten": 1.3, "in_ωB97M-V": {"set_by": "the saddle", "ΔH_kJ_per_mol": 171, "log10_of_the_prefactor_of_exp(−ΔH/RT)_per_s": 11.9}}, "300 °C": {"log10_of_the_rate_per_s": {"ωB97M-V": -3.5, "PBE0-D3(BJ)": -4.6, "r²SCAN-D4": -4.2, "ωB97M(2)": -3.9, "CCSD(T)": -3.7}, "spread_across_methods_in_powers_of_ten": 1.1, "in_ωB97M-V": {"set_by": "the saddle", "ΔH_kJ_per_mol": 171, "log10_of_the_prefactor_of_exp(−ΔH/RT)_per_s": 12.0}}, "400 °C": {"log10_of_the_rate_per_s": {"ωB97M-V": -1.1, "PBE0-D3(BJ)": -2.0, "r²SCAN-D4": -1.6, "ωB97M(2)": -1.3, "CCSD(T)": -1.2}, "spread_across_methods_in_powers_of_ten": 0.9, "in_ωB97M-V": {"set_by": "the saddle", "ΔH_kJ_per_mol": 171, "log10_of_the_prefactor_of_exp(−ΔH/RT)_per_s": 12.2}}}, "species": [{"species": "Ti(NHEt)(NMe2)3", "name": "tris(dimethylamido)(ethylamido)titanium", "formula": "C8H24N4Ti", "spin": "singlet", "starts_relaxed": {"by the learned potential": 40, "by DFT, until clearly higher": 2}, "in_PBE0-D3(BJ)": {"bonds_to_the_centre": [{"ligand": "NHEt", "count": 1, "distances_Å": {"Ti–N": 1.913}, "bond_order": 0.94, "relaxed_force_constant_N_per_m": 287, "ligand's_intrinsic_charge_e": -0.38}, {"ligand": "NMe2", "count": 3, "distances_Å": {"Ti–N": 1.895}, "bond_order": 0.98, "relaxed_force_constant_N_per_m": 304, "ligand's_intrinsic_charge_e": -0.31}], "angles_degrees": {"N–Ti–N": [106, 109, 110, 111]}, "centre's_charge_e": {"intrinsic": 1.33, "Bader": 2.12}, "dipole_moment_D": 0.42, "highest_filled_level_eV": -5.82, "orbital_gap_eV": 5.41, "zero_point_energy_kJ_per_mol": 856.8, "entropy_at_298_K_J_per_mol_K": 616, "strongest_harmonic_infrared_bands_[cm⁻¹,km/mol]": [[640, 131], [991, 389], [2966, 692], [2972, 141], [3000, 284]], "atoms_Å": "Ti 0.000 0.000 0.000; C -0.213 3.433 -2.231; C 0.710 2.294 -1.829; N 0.454 1.791 -0.499; H -0.102 4.278 -1.546; H -1.255 3.112 -2.201; H 0.012 3.788 -3.240; H 0.588 1.467 -2.538; H 1.754 2.626 -1.933; H 0.515 2.530 0.190; C -2.293 0.017 -1.692; N -1.115 -0.737 -1.343; C -0.966 -1.932 -2.127; H -2.369 0.923 -1.083; H -2.281 0.328 -2.747; H -3.211 -0.567 -1.533; H -0.062 -2.465 -1.834; H -0.899 -1.706 -3.201; H -1.822 -2.610 -1.995; C 1.749 -2.185 1.010; N 1.544 -1.109 0.076; C 2.679 -0.908 -0.785; H 0.881 -2.300 1.662; H 2.631 -2.011 1.644; H 1.910 -3.142 0.492; H 3.587 -0.668 -0.213; H 2.501 -0.084 -1.479; H 2.897 -1.807 -1.381; C -2.195 -0.475 2.067; N -0.888 -0.037 1.671; C -0.109 0.508 2.754; H -2.738 -0.873 1.209; H -2.787 0.346 2.496; H -2.142 -1.267 2.829; H 0.038 -0.224 3.561; H -0.581 1.398 3.194; H 0.888 0.804 2.406"}}, {"species": "TiH(NMe2)3", "name": "tris(dimethylamido)hydridotitanium", "formula": "C6H19N3Ti", "spin": "singlet", "starts_relaxed": {"by the learned potential": 32, "by DFT, until clearly higher": 1}, "in_PBE0-D3(BJ)": {"bonds_to_the_centre": [{"ligand": "H", "count": 1, "distances_Å": {"Ti–H": 1.736}, "bond_order": 0.77, "relaxed_force_constant_N_per_m": 151, "ligand's_intrinsic_charge_e": -0.39}, {"ligand": "NMe2", "count": 3, "distances_Å": {"Ti–N": 1.88}, "bond_order": 1.03, "relaxed_force_constant_N_per_m": 323, "ligand's_intrinsic_charge_e": -0.28}], "angles_degrees": {"H–Ti–N": [107], "N–Ti–N": [112]}, "centre's_charge_e": {"intrinsic": 1.22, "Bader": 2.03}, "dipole_moment_D": 1.99, "highest_filled_level_eV": -6.28, "orbital_gap_eV": 5.75, "zero_point_energy_kJ_per_mol": 659.5, "entropy_at_298_K_J_per_mol_K": 513, "strongest_harmonic_infrared_bands_[cm⁻¹,km/mol]": [[640, 269], [985, 409], [1647, 376], [2977, 563], [3018, 201]], "atoms_Å": "Ti 0.000 0.000 0.000; H -0.969 1.381 0.409; C 2.142 0.970 1.492; N 1.290 -0.187 1.354; C 1.583 -1.230 2.295; H 3.198 0.719 1.324; H 1.864 1.745 0.768; H 2.057 1.420 2.490; H 0.915 -2.079 2.145; H 1.470 -0.883 3.332; H 2.615 -1.591 2.184; C 2.153 0.474 -2.105; N 0.792 0.356 -1.667; C -0.174 0.581 -2.716; H 2.838 0.292 -1.276; H 2.363 1.473 -2.511; H 2.384 -0.253 -2.896; H -1.195 0.501 -2.327; H -0.074 1.583 -3.151; H -0.069 -0.152 -3.529; C -1.833 -1.741 1.169; N -1.149 -1.486 -0.077; C -1.508 -2.400 -1.125; H -1.544 -1.004 1.927; H -2.922 -1.672 1.055; H -1.597 -2.738 1.566; H -0.964 -2.164 -2.040; H -1.269 -3.437 -0.850; H -2.584 -2.361 -1.345"}}, {"species": "HN=CHMe", "name": "ethanimine", "formula": "C2H5N", "smiles": "CC=N", "spin": "singlet"}], "run_times": ["search over shapes, conformers and spins, with the learned potential OrbMol-v2, 3 runs (8 to 37 atoms): 26 to 486 s each on 4 vCPUs (AMD EPYC).", "PBE0-D3(BJ) relaxations and vibrations, in the DFT code, 2 runs (29 to 37 atoms): 170 to 947 s each on 16 vCPUs (AMD EPYC).", "single points in four functionals, with PBE0's charges and bond orders, in the DFT code, 3 runs (29 to 37 atoms): 100 to 326 s each on 16 vCPUs (AMD EPYC).", "PBE0-D3(BJ) relaxations and vibrations, in the DFT code (8 atoms): 80 s on 4 vCPUs (AMD EPYC).", "single points in four functionals, with PBE0's charges and bond orders, in the DFT code (8 atoms): 29 s on 4 vCPUs (AMD EPYC).", "CCSD(T) in a triple-zeta basis, and MP2 in a quadruple-zeta one, in the DFT code, 3 runs (29 to 37 atoms): 39 to 86 s each on one H200.", "CCSD(T) in a triple-zeta basis, and MP2 in a quadruple-zeta one, in the DFT code (8 atoms): 14 s on 8 vCPUs (AMD EPYC).", "search for the saddle point, with the learned potential OrbMol-v2 (37 atoms): 2,465 s on 4 vCPUs (AMD EPYC).", "PBE0-D3(BJ) saddle search and vibrations, in the DFT code (37 atoms): 1,071 s on 16 vCPUs (AMD EPYC)."]}